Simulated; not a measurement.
{"fragment": "CCHCHCHCHC", "formula": "C6H4", "face": "CsCl-type RuSi(110)", "about": "Part of a network of reactions for the thermal atomic layer deposition of RuSi on itself. The slab was cut from the crystal at rev-vdW-DF2's lattice (a = 2.931 Å), and is 6.3 Å thick, with its lowest 50% of atoms held and Ru and Si outermost. In rev-vdW-DF2 it had the lowest surface energy of 8 endings of 5 low-index faces that aren't polar, each in its smallest cell, at chemical potentials midway between those of the film's equilibria with its two neighbouring solids. In rev-vdW-DF2's tests of this slab with Cl, CO and an adatom, a finer k-mesh than the energies' moved an energy of adsorption by up to 0.03 eV (1.5%), a wider cell (where the site was the same) by 0.02 eV (1.1%), and more held layers by 0.04 eV (2.2%), where the percentages are of those energies' mean size. The film is taken to be this form of the crystal, though it may grow in another, or be amorphous.", "method": "Plane-wave PAW DFT. rev-vdW-DF2 made the structures and vibrations, from starts that learned potentials proposed, and r²SCAN+rVV10, optB88-vdW and RPBE are single points on those structures. optB88-vdW is close kin to rev-vdW-DF2, so their agreement shows little, and RPBE has no dispersion, so it binds large fragments too weakly. A star marks what is adsorbed. Each fragment is alone in its cell on a clean face, where a film that grows is crowded and rough. Energies are electronic, with no zero-point energy unless they say so. The slab is Ru32Si32, with its lowest 32 atoms held, in a cell of 0.97 nm² by 25 Å, with a dipole correction. Its k-mesh is 2×2 shifted for structures and 3×3 for energies, which are extrapolated from a Gaussian smearing of 0.2 eV. Each energy had a search for lower electronic states. rev-vdW-DF2's also tested for a magnet, and the other methods have spin only where it found one. Free molecules and solids were relaxed in rev-vdW-DF2 too, in cells and meshes of their own, and each method has one cutoff for them and the slab. Atoms count as bonded within 1.22 times the sum of their covalent radii plus 0.1 Å, and hollows of different stacking aren't told apart. Wavenumbers are with the slab held still, so by the reduced mass the stretch of a bond to one of its atoms is too low, by up to about half where that atom is much the lighter.", "search": "The learned potential PET-MAD relaxed 112 starts, which were made by docking it at random sites. It then tried 96 changes to the lowest. Another learned potential relaxed 144 more starts. DFT relaxed 5 of the proposed structures.", "known_errors": ["Against 9 binding energies of H, O and small molecules on Ru, Rh and Ir, derived from measurements, the mean absolute error was 0.33 eV (29% of the mean size) in rev-vdW-DF2, 0.49 (43%) in r²SCAN+rVV10, 0.33 (29%) in optB88-vdW and 0.29 (25%) in RPBE. In rev-vdW-DF2, all of them were too strong. RPBE's error is mostly that of NH₃ and two alkanes, which it binds too weakly or not at all. In rev-vdW-DF2, 7 differences between them of over 0.2 eV (0.61 on average) were 25% off, and 100% had the right sign. So rev-vdW-DF2 missed our pass mark (0.2 eV and 25%, with differences under 50% off and 85% right in sign). Trends between faces are barely tested. No measured case had a halogen, a precursor or a large ligand, or was on Mo or a compound.", "A random 75 early fragments were searched again, about three times as hard and from another seed. In rev-vdW-DF2 that found a state over 0.1 eV lower (3% of a mean formation energy) in 6 of them, by at most 0.8 eV. The larger ones among them had had about 50 to 65 starts on PET-MAD, where later ones have 112."], "first_starts_that_became_something_else_on_PET-MAD": {"cyclo[CCCHCHCHCH]*": 10, "CHCCHCHCHC*": 4, "cyclo[CCH(C)CHCHCH]*": 2, "cyclo[CCH(CHCHC)CH]*": 1, "others": 1}, "formation_energy_eV": {"reaction": "6 CH4(g) → CCHCHCHCHC* + 10 H2(g)", "rev-vdW-DF2": 7.5, "r²SCAN+rVV10": 8.42, "optB88-vdW": 7.54, "RPBE": 9.63, "range": "2.13 eV, 26% of their mean size (0.92 eV without RPBE)", "signs": "agree"}, "in_rev-vdW-DF2": {"bonded": "C to 2 Ru and 1 Si (×2); C to 1 Ru (×2)", "bonds_to_the_slab_Å": {"C1–Si(s)": [1.8], "C1–Ru(s)": [2.08, 2.12], "C2–Ru(s)": [2.38], "C8–Ru(s)": [2.26], "C10–Si(s)": [1.82], "C10–Ru(s)": [2.08, 2.17]}, "own_bonds_Å": {"C1–C2": 1.4, "C2–C4": 1.46, "C4–C6": 1.35, "C6–C8": 1.48, "C8–C10": 1.41}, "bader_charge_e": -2.11, "bader_charges_e": {"C1": -1.05, "C2": -0.07, "C4": -0.02, "C6": -0.04, "C8": -0.07, "C10": -1.04}, "work_function_eV": {"clean": 5.14, "with_it": 4.64}, "d_band_centre_of_the_bonded_atoms_when_clean_eV": -1.33, "largest_move_of_a_slab_atom_Å": 0.33, "wavenumbers_cm-1": "115 182 216 283 345 406 421 494 501 552 601 624 703 786 814 857 922 957 1015 1157 1206 1215 1329 1379 1403 1550 2970 3024 3053 3077", "poses_and_their_eV_above_it_on_the_structures_mesh": [["C to 2 Ru and 1 Si (×2)", -0.03], ["C to 2 Ru and 1 Si (×2); C to 1 Ru (×2)", 0.0], ["C to 2 Ru and 1 Si (×2)", 0.29], ["C to 2 Ru and 1 Si (×2); C to 1 Ru (×3); C to 1 Si", 0.32], ["C to 2 Ru and 2 Si; C to 1 Ru; C to 2 Ru and 1 Si", 0.33]], "structure_Å": "C1 0.00 0.00 1.13; C2 0.91 0.23 2.17; H3 0.92 1.22 2.64; C4 1.54 -0.86 2.90; H5 2.42 -0.62 3.51; C6 1.07 -2.13 2.85; H7 1.59 -2.93 3.39; C8 -0.17 -2.48 2.12; H9 -1.09 -2.10 2.59; C10 -0.30 -3.53 1.19; Si(s) -1.22 0.82 0.08; Ru(s) -0.12 -1.74 -0.02; Ru(s) 1.67 0.54 -0.07; Si(s) 1.01 -4.23 0.13; Ru(s) -1.86 -4.01 -0.10"}, "run_times": ["a search for a fragment's poses with the learned potential PET-MAD (74 atoms): 465 s on 16 vCPUs (AMD EPYC).", "relaxations with a learned potential, and not DFT (74 atoms): 81 s on one shared H100.", "rev-vdW-DF2 relaxation of a slab, 6 runs (64 to 74 atoms): 22 to 82 s each on 16 vCPUs (AMD EPYC).", "rev-vdW-DF2 single point on a slab, with a search for lower electronic states, 4 runs (64 to 74 atoms): 13 to 207 s each on 16 vCPUs (AMD EPYC).", "r²SCAN+rVV10 single point on a slab, with a search for lower electronic states, 2 runs (64 to 74 atoms): 79 to 113 s each on 16 vCPUs (AMD EPYC).", "optB88-vdW single point on a slab, with a search for lower electronic states, 2 runs (64 to 74 atoms): 22 to 29 s each on 16 vCPUs (AMD EPYC).", "RPBE single point on a slab, with a search for lower electronic states, 2 runs (64 to 74 atoms): 19 to 22 s each on 16 vCPUs (AMD EPYC).", "rev-vdW-DF2 force constants of an adsorbate by finite differences in the DFT code, 2 runs (74 atoms): 309 to 334 s each on 16 vCPUs (AMD EPYC)."]}